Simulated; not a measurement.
{"formula": "BaSrAuGeSi2", "space_group": "Fmmm", "property": "Mössbauer parameters", "of": {"nucleus": "197Au"}, "method": {"name": "r²SCAN", "program": "dft", "known_error": "Those of linear gold(I) were 11 to 38% too small, and those of square-planar gold(III) up to 1.9 mm/s off, most of all where the measured one is near zero."}, "notes": ["Spin–orbit coupling is left out, which can move the gradients at and beside Au. In our tests it moved some heavy elements' by next to nothing, and Bi's in Bi₂Se₃ by over half.", "The line was fitted to shifts from −1.47 to +2.45 mm/s, so one outside that range may be further off."], "structure": {"cell": {"a": 8.54, "b": 9.741, "c": 14.719}, "sites": [["Ba", "8h", 0, 0.2459, 0], ["Sr", "8f", 0.25, 0.25, 0.25], ["Au", "8i", 0, 0, 0.3367], ["Ge", "8i", 0, 0, 0.1639], ["Si", "16n", 0.2489, 0, 0.0814]], "relaxed_in": "r²SCAN", "starting_structure": "a calculated one from the Open Quantum Materials Database"}, "values": {"sites": {"Au": {"isomer_shift_mm_per_s": null, "quadrupole_splitting_mm_per_s": 4.19, "Vzz_1e21_V_per_m2": 39.1, "asymmetry": 0.24, "Vzz_axis": "along b"}}}, "ground_state": {"method": "r²SCAN", "program": "dft", "energy_above_hull_meV_per_atom": 17, "magnetic_order": "none"}, "notes_on_the_results": {"notes": ["The parameters are for atoms at rest. Velocities are for the γ ray of 77.3 keV. The splitting has the sign of eQVzz, for the ground level's tabulated quadrupole moment Q of +547 mb (Stone, IAEA, INDC(NDS)-0833, 2021).", "At Au the isomer shift comes out as +3.76 mm/s.", "By Löwdin's projections in the DFT code, Au's d orbitals hold 9.59 electrons, and dxy + dx²−y² − (dxz + dyz)/2 − dz² is −0.06, with z along the axis of Vzz. These counts move charge from anions to cations, so they compare only between sites with like neighbours, and to about 0.03 electron. A positive imbalance makes Vzz more positive, but uneven p orbitals, which aren't counted, often outweigh it.", "The isomer shift is against a source in Pt, from the density at the nucleus by a straight line that is fitted to the measured shifts of 12 sites. It misses those by nearly a fifth of their range, so the shift isn't given as a value."]}, "run_times": {"this_property": ["r²SCAN single point with electric field gradients (12 atoms, 720 k-points): 70 s on 4 vCPUs (Intel Xeon).", "r²SCAN single point with electric field gradients on a coarser k-mesh as a check (12 atoms, 288 k-points): 22 s on 4 vCPUs (Intel Xeon).", "r²SCAN single point (12 atoms, 288 k-points): 14 s on 16 vCPUs (AMD EPYC).", "Together these used 9.9 vCPU-minutes."]}}